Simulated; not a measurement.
{"material": "GaSb/Cd₀.₀₆₂₅Mg₀.₉₃₇₅S₀.₅Te₀.₅ on GaSb(110)", "family": "junctions between semiconductors of different families", "design": {"substrate": "GaSb", "face": "110", "first": "GaSb", "second": "Cd0.0625Mg0.9375S0.5Te0.5"}, "junction": "GaSb/Cd₀.₀₆₂₅Mg₀.₉₃₇₅S₀.₅Te₀.₅ on GaSb(110)", "substrate": "GaSb", "face": "110", "method": "VASP. Each layer is strained to the substrate's lattice and relaxed in r²SCAN+rVV10. Its band edges are HSE06's, plus the shift that spin–orbit coupling gives the valence edge in r²SCAN. A superlattice of the two, relaxed in r²SCAN, lines them up. An alloy's conduction edge is the centre of its lowest unfolded valley. Its valence edge comes from the centre of its cell's three top levels, split again by the standard three-band formula, with its parents' calculated splitting under this strain and the cell's own strength of spin–orbit coupling.", "check_against_measurements": {"summary": "Against 14 measured junctions between families, the barrier for holes missed by 0.38 eV on average and by up to 0.75. Ten have germanium or its tin alloy as one side, six of them from one laboratory, and all ten steps came out too large in size. Only two join a III–V to a II–VI, and both came out about 0.2 eV too small. The other two, with silicon and copper chloride, came out 0.6 eV too small, and silicon-rich layers were left out of these rules after that was seen. Ten were measured on (001), where the offset depends on the interface's make-up, and all were calculated on (110). Barriers for electrons missed by 0.34 on average, their changes were no better than predicting none, and the gaps weren't scored.", "properties": {"barrier for holes": {"bar": "missed, with values 0.38 eV off on average against a bar of 0.34, though its error in a change is 0.17 where predicting no change has 0.49", "least_change_taken_as_resolved": "0.65 eV"}}, "failed": {"barrier for electrons": "an error in a change of 0.34 eV, against a bar of 0.17 and 0.33 for predicting no change"}}, "limits": "The atoms are at rest and the interfaces abrupt. Each layer is taken as coherent and uniform, whether or not it could be grown so. This method's gaps are mostly too small, by up to about 0.3 eV in cubic III–V compounds, 0.5 in cubic II–VI ones and 0.9 in ZnO, so it can close a narrow gap that is really open. Real interfaces between families mix and dope each other, which is left out. Against the centre of the top levels in cells of 256 atoms, in r²SCAN without spin–orbit coupling, an alloy's valence edge was mostly within 0.04 eV, but up to 0.12 too low in alloys of very unlike anions, whose highest, partly localised level lay up to 0.18 above it. The small cell also mixes the valleys, so the conduction edge can lie 0.3 eV above the cell's lowest level, and is then uncertain by about 0.1.", "definition": "A barrier is the step in energy that a carrier meets in passing from the first layer into the second, as the mean of the superlattice's two interfaces. For electrons it is the second layer's conduction edge less the first's, and for holes the first layer's valence edge less the second's.", "barriers_eV": {"HSE06": {"electrons": 0.377, "holes": 1.608}, "HSE06 with spin–orbit coupling": {"electrons": 0.377, "holes": 1.698}}, "alignment_as_calculated": "of type I, with both carriers in the first layer, though its smaller barrier is near enough to zero for the method's error to change the type", "first_layer": {"material": "GaSb", "cell": "four atoms", "unstrained_a_by_Vegards_law_A": 6.109, "mean_strain_in_plane_percent": 0.0, "strain_along_growth_axis_percent": 0.0, "mean_tensile_stress_in_plane_GPa": -0.1, "mean_bond_lengths_A": {"Ga–Sb": 2.645}, "band_gap_eV": {"HSE06": 0.815, "HSE06 with spin–orbit coupling": 0.593}, "HSE06_valleys_above_conduction_edge_eV": {"Γ": [-0.0], "L": [0.19, 0.19, 0.19, 0.19], "Δ": [0.55, 0.55, 0.55], "X": [0.6, 0.6, 0.6]}, "r2SCAN_splitting_of_top_two_valence_bands_eV": 0.0, "structure_before_relaxing": {"cell_A": [[4.32, 0.0, 0.0], [0.0, 6.109, 0.0], [0.0, 0.0, 4.32]], "symbols": ["Ga", "Sb", "Ga", "Sb"], "positions_A": [[0.0, 0.0, 1.08], [0.0, 1.527, 3.24], [2.16, 3.054, 3.24], [2.16, 4.582, 1.08]]}, "structure_after_relaxing": {"cell_A": [[4.32, 0.0, 0.0], [0.0, 6.109, 0.0], [0.0, 0.0, 4.32]], "symbols": ["Ga", "Sb", "Ga", "Sb"], "positions_A": [[0.0, 0.0, 1.08], [0.0, 1.527, 3.24], [2.16, 3.054, 3.24], [2.16, 4.582, 1.08]]}}, "second_layer": {"material": "Cd0.0625Mg0.9375S0.5Te0.5", "cell": "one special quasirandom structure of 32 atoms", "unstrained_a_by_Vegards_law_A": 6.059, "mean_strain_in_plane_percent": 0.83, "strain_along_growth_axis_percent": -0.87, "mean_tensile_stress_in_plane_GPa": 1.0, "mean_bond_lengths_A": {"Cd–S": 2.581, "Cd–Te": 2.809, "Mg–S": 2.494, "Mg–Te": 2.778}, "band_gap_eV": {"HSE06": 2.801, "HSE06 with spin–orbit coupling": 2.668}, "HSE06_valleys_above_conduction_edge_eV": {"Γ": [0.0], "X": [0.56, 0.56, 0.54], "Δ": [0.73, 0.73, 0.68], "L": [1.23, 1.26, 1.31, 1.3]}, "splitting_of_top_two_valence_bands_from_its_parents_under_this_strain_eV": 0.055, "small_cells_own_highest_level_above_the_valence_edge_eV": 0.069, "structure_before_relaxing": {"cell_A": [[8.639, 0.0, 0.0], [0.0, 12.218, 0.0], [0.0, 0.0, 8.527]], "symbols": ["Cd", "Te", "Mg", "Te", "Mg", "S", "Mg", "S", "Mg", "S", "Mg", "S", "Mg", "S", "Mg", "S", "Mg", "Te", "Mg", "Te", "Mg", "Te", "Mg", "Te", "Mg", "Te", "Mg", "Te", "Mg", "S", "Mg", "S"], "positions_A": [[0.0, 0.0, 1.066], [0.0, 1.527, 3.197], [2.16, 3.054, 3.197], [2.16, 4.582, 1.066], [0.0, 0.0, 5.329], [0.0, 1.527, 7.461], [2.16, 3.054, 7.461], [2.16, 4.582, 5.329], [0.0, 6.109, 1.066], [0.0, 7.636, 3.197], [2.16, 9.164, 3.197], [2.16, 10.691, 1.066], [0.0, 6.109, 5.329], [0.0, 7.636, 7.461], [2.16, 9.164, 7.461], [2.16, 10.691, 5.329], [4.32, 0.0, 1.066], [4.32, 1.527, 3.197], [6.48, 3.054, 3.197], [6.48, 4.582, 1.066], [4.32, 0.0, 5.329], [4.32, 1.527, 7.461], [6.48, 3.054, 7.461], [6.48, 4.582, 5.329], [4.32, 6.109, 1.066], [4.32, 7.636, 3.197], [6.48, 9.164, 3.197], [6.48, 10.691, 1.066], [4.32, 6.109, 5.329], [4.32, 7.636, 7.461], [6.48, 9.164, 7.461], [6.48, 10.691, 5.329]]}, "structure_after_relaxing": {"cell_A": [[8.639, 0.0, 0.0], [0.0, 12.218, 0.0], [0.0, 0.0, 8.494]], "symbols": ["Cd", "Te", "Mg", "Te", "Mg", "S", "Mg", "S", "Mg", "S", "Mg", "S", "Mg", "S", "Mg", "S", "Mg", "Te", "Mg", "Te", "Mg", "Te", "Mg", "Te", "Mg", "Te", "Mg", "Te", "Mg", "S", "Mg", "S"], "positions_A": [[0.15, -0.024, 0.915], [0.086, 1.454, 3.291], [2.199, 3.259, 3.364], [2.109, 4.698, 0.985], [0.005, -0.245, 5.508], [0.067, 1.456, 7.308], [1.972, 3.046, 7.222], [2.089, 4.704, 5.366], [0.012, 6.523, 1.074], [0.074, 7.751, 3.267], [1.966, 9.349, 3.225], [2.119, 10.513, 1.01], [0.175, 6.305, 5.324], [0.061, 7.742, 7.369], [2.133, 9.138, 7.416], [2.096, 10.594, 5.386], [4.092, -0.246, 1.038], [4.277, 1.407, 3.234], [6.493, 3.064, 3.171], [6.541, 4.722, 0.981], [4.322, -0.426, 5.325], [4.267, 1.442, 7.369], [6.682, 2.855, 7.411], [6.514, 4.723, 5.363], [4.316, 6.357, 0.85], [4.258, 7.762, 3.251], [6.68, 9.134, 3.396], [6.502, 10.548, 1.015], [4.102, 6.132, 5.502], [4.26, 7.779, 7.343], [6.504, 8.957, 7.243], [6.55, 10.58, 5.381]]}}, "superlattice_before_relaxing": {"cell_A": [[8.639, 0.0, 0.0], [0.0, 12.218, 0.0], [0.0, 0.0, 34.267]], "symbols": ["Ga", "Sb", "Ga", "Sb", "Ga", "Sb", "Ga", "Sb", "Ga", "Sb", "Ga", "Sb", "Ga", "Sb", "Ga", "Sb", "Ga", "Sb", "Ga", "Sb", "Ga", "Sb", "Ga", "Sb", "Ga", "Sb", "Ga", "Sb", "Ga", "Sb", "Ga", "Sb", "Ga", "Sb", "Ga", "Sb", "Ga", "Sb", "Ga", "Sb", "Ga", "Sb", "Ga", "Sb", "Ga", "Sb", "Ga", "Sb", "Ga", "Sb", "Ga", "Sb", "Ga", "Sb", "Ga", "Sb", "Ga", "Sb", "Ga", "Sb", "Ga", "Sb", "Ga", "Sb", "Cd", "Te", "Mg", "Te", "Mg", "S", "Mg", "S", "Mg", "S", "Mg", "S", "Mg", "S", "Mg", "S", "Mg", "Te", "Mg", "Te", "Mg", "Te", "Mg", "Te", "Mg", "Te", "Mg", "Te", "Mg", "S", "Mg", "S", "Cd", "Te", "Mg", "Te", "Mg", "S", "Mg", "S", "Mg", "S", "Mg", "S", "Mg", "S", "Mg", "S", "Mg", "Te", "Mg", "Te", "Mg", "Te", "Mg", "Te", "Mg", "Te", "Mg", "Te", "Mg", "S", "Mg", "S"], "positions_A": [[0.0, -0.0, 1.08], [0.0, 1.527, 3.24], [2.16, 3.054, 3.24], [2.16, 4.582, 1.08], [0.0, -0.0, 5.4], [0.0, 1.527, 7.56], [2.16, 3.054, 7.56], [2.16, 4.582, 5.4], [0.0, -0.0, 9.719], [0.0, 1.527, 11.879], [2.16, 3.054, 11.879], [2.16, 4.582, 9.719], [0.0, -0.0, 14.039], [0.0, 1.527, 16.199], [2.16, 3.054, 16.199], [2.16, 4.582, 14.039], [0.0, 6.109, 1.08], [0.0, 7.636, 3.24], [2.16, 9.164, 3.24], [2.16, 10.691, 1.08], [0.0, 6.109, 5.4], [0.0, 7.636, 7.56], [2.16, 9.164, 7.56], [2.16, 10.691, 5.4], [0.0, 6.109, 9.719], [0.0, 7.636, 11.879], [2.16, 9.164, 11.879], [2.16, 10.691, 9.719], [0.0, 6.109, 14.039], [0.0, 7.636, 16.199], [2.16, 9.164, 16.199], [2.16, 10.691, 14.039], [4.32, -0.0, 1.08], [4.32, 1.527, 3.24], [6.48, 3.054, 3.24], [6.48, 4.582, 1.08], [4.32, -0.0, 5.4], [4.32, 1.527, 7.56], [6.48, 3.054, 7.56], [6.48, 4.582, 5.4], [4.32, -0.0, 9.719], [4.32, 1.527, 11.879], [6.48, 3.054, 11.879], [6.48, 4.582, 9.719], [4.32, -0.0, 14.039], [4.32, 1.527, 16.199], [6.48, 3.054, 16.199], [6.48, 4.582, 14.039], [4.32, 6.109, 1.08], [4.32, 7.636, 3.24], [6.48, 9.164, 3.24], [6.48, 10.691, 1.08], [4.32, 6.109, 5.4], [4.32, 7.636, 7.56], [6.48, 9.164, 7.56], [6.48, 10.691, 5.4], [4.32, 6.109, 9.719], [4.32, 7.636, 11.879], [6.48, 9.164, 11.879], [6.48, 10.691, 9.719], [4.32, 6.109, 14.039], [4.32, 7.636, 16.199], [6.48, 9.164, 16.199], [6.48, 10.691, 14.039], [0.15, 12.194, 18.194], [0.086, 1.454, 20.57], [2.199, 3.259, 20.643], [2.109, 4.698, 18.264], [0.005, 11.973, 22.787], [0.067, 1.456, 24.587], [1.972, 3.046, 24.501], [2.089, 4.704, 22.645], [0.012, 6.523, 18.353], [0.074, 7.751, 20.546], [1.966, 9.349, 20.504], [2.119, 10.513, 18.289], [0.175, 6.305, 22.603], [0.061, 7.742, 24.648], [2.133, 9.138, 24.694], [2.096, 10.594, 22.665], [4.092, 11.972, 18.317], [4.277, 1.407, 20.513], [6.493, 3.064, 20.45], [6.541, 4.722, 18.259], [4.322, 11.792, 22.604], [4.267, 1.442, 24.648], [6.682, 2.855, 24.69], [6.514, 4.723, 22.642], [4.316, 6.357, 18.129], [4.258, 7.762, 20.53], [6.68, 9.134, 20.675], [6.502, 10.548, 18.293], [4.102, 6.132, 22.781], [4.26, 7.779, 24.622], [6.504, 8.957, 24.522], [6.55, 10.58, 22.66], [0.15, 12.194, 26.688], [0.086, 1.454, 29.064], [2.199, 3.259, 29.137], [2.109, 4.698, 26.758], [0.005, 11.973, 31.281], [0.067, 1.456, 33.081], [1.972, 3.046, 32.995], [2.089, 4.704, 31.139], [0.012, 6.523, 26.847], [0.074, 7.751, 29.04], [1.966, 9.349, 28.998], [2.119, 10.513, 26.783], [0.175, 6.305, 31.097], [0.061, 7.742, 33.142], [2.133, 9.138, 33.188], [2.096, 10.594, 31.159], [4.092, 11.972, 26.811], [4.277, 1.407, 29.007], [6.493, 3.064, 28.944], [6.541, 4.722, 26.754], [4.322, 11.792, 31.098], [4.267, 1.442, 33.142], [6.682, 2.855, 33.184], [6.514, 4.723, 31.136], [4.316, 6.357, 26.623], [4.258, 7.762, 29.024], [6.68, 9.134, 29.169], [6.502, 10.548, 26.787], [4.102, 6.132, 31.275], [4.26, 7.779, 33.116], [6.504, 8.957, 33.016], [6.55, 10.58, 31.154]]}, "superlattice_after_relaxing": {"cell_A": [[8.639, 0.0, 0.0], [0.0, 12.218, 0.0], [0.0, 0.0, 34.267]], "symbols": ["Ga", "Sb", "Ga", "Sb", "Ga", "Sb", "Ga", "Sb", "Ga", "Sb", "Ga", "Sb", "Ga", "Sb", "Ga", "Sb", "Ga", "Sb", "Ga", "Sb", "Ga", "Sb", "Ga", "Sb", "Ga", "Sb", "Ga", "Sb", "Ga", "Sb", "Ga", "Sb", "Ga", "Sb", "Ga", "Sb", "Ga", "Sb", "Ga", "Sb", "Ga", "Sb", "Ga", "Sb", "Ga", "Sb", "Ga", "Sb", "Ga", "Sb", "Ga", "Sb", "Ga", "Sb", "Ga", "Sb", "Ga", "Sb", "Ga", "Sb", "Ga", "Sb", "Ga", "Sb", "Cd", "Te", "Mg", "Te", "Mg", "S", "Mg", "S", "Mg", "S", "Mg", "S", "Mg", "S", "Mg", "S", "Mg", "Te", "Mg", "Te", "Mg", "Te", "Mg", "Te", "Mg", "Te", "Mg", "Te", "Mg", "S", "Mg", "S", "Cd", "Te", "Mg", "Te", "Mg", "S", "Mg", "S", "Mg", "S", "Mg", "S", "Mg", "S", "Mg", "S", "Mg", "Te", "Mg", "Te", "Mg", "Te", "Mg", "Te", "Mg", "Te", "Mg", "Te", "Mg", "S", "Mg", "S"], "positions_A": [[0.011, 0.076, 1.055], [-0.003, 1.738, 3.122], [2.163, 3.271, 3.141], [2.145, 4.708, 0.922], [0.003, 0.195, 5.288], [0.005, 1.712, 7.461], [2.163, 3.241, 7.496], [2.167, 4.757, 5.329], [0.003, 0.185, 9.62], [-0.001, 1.72, 11.772], [2.162, 3.241, 11.812], [2.16, 4.775, 9.653], [0.007, 0.186, 13.916], [0.022, 1.664, 16.081], [2.183, 3.148, 16.039], [2.169, 4.781, 13.971], [0.009, 6.254, 1.001], [-0.002, 7.816, 3.153], [2.148, 9.347, 3.205], [2.151, 10.747, 0.989], [0.002, 6.274, 5.314], [0.005, 7.822, 7.475], [2.159, 9.36, 7.519], [2.164, 10.884, 5.352], [0.002, 6.307, 9.652], [-0.002, 7.813, 11.836], [2.16, 9.338, 11.873], [2.158, 10.868, 9.697], [0.009, 6.303, 14.017], [0.01, 7.759, 16.218], [2.143, 9.298, 16.17], [2.167, 10.891, 14.032], [4.316, 0.01, 1.167], [4.329, 1.734, 3.166], [6.484, 3.297, 3.179], [6.496, 4.716, 0.958], [4.321, 0.204, 5.326], [4.319, 1.708, 7.499], [6.481, 3.232, 7.52], [6.476, 4.762, 5.367], [4.321, 0.174, 9.651], [4.325, 1.719, 11.794], [6.481, 3.255, 11.828], [6.482, 4.778, 9.664], [4.316, 0.217, 13.958], [4.304, 1.606, 16.188], [6.464, 3.115, 16.049], [6.473, 4.78, 13.996], [4.314, 6.229, 1.004], [4.324, 7.827, 3.133], [6.494, 9.36, 3.191], [6.494, 10.749, 0.965], [4.32, 6.295, 5.3], [4.32, 7.831, 7.462], [6.485, 9.353, 7.495], [6.479, 10.887, 5.341], [4.32, 6.303, 9.623], [4.326, 7.822, 11.79], [6.484, 9.352, 11.829], [6.486, 10.871, 9.66], [4.312, 6.325, 13.963], [4.303, 7.782, 16.151], [6.488, 9.224, 16.025], [6.475, 10.896, 13.978], [0.151, 12.153, 18.217], [0.073, 1.251, 20.72], [2.172, 3.038, 20.769], [2.116, 4.502, 18.398], [0.007, 11.79, 22.913], [0.056, 1.289, 24.698], [1.963, 2.87, 24.577], [2.099, 4.538, 22.729], [0.009, 6.298, 18.604], [0.073, 7.628, 20.689], [1.98, 9.213, 20.527], [2.133, 10.458, 18.319], [0.189, 6.14, 22.705], [0.061, 7.576, 24.73], [2.146, 8.964, 24.746], [2.094, 10.414, 22.728], [4.081, 11.958, 18.268], [4.237, 1.204, 20.596], [6.464, 2.794, 20.508], [6.528, 4.51, 18.342], [4.316, 11.596, 22.684], [4.262, 1.272, 24.708], [6.668, 2.69, 24.714], [6.527, 4.545, 22.648], [4.316, 6.139, 18.379], [4.258, 7.63, 20.691], [6.67, 9.007, 20.72], [6.475, 10.529, 18.371], [4.126, 5.948, 22.898], [4.261, 7.587, 24.737], [6.491, 8.767, 24.584], [6.545, 10.405, 22.74], [0.138, 12.027, 26.803], [0.064, 1.28, 29.186], [2.181, 3.077, 29.181], [2.106, 4.519, 26.823], [0.01, 11.785, 31.399], [0.04, 1.3, 33.214], [1.949, 2.923, 33.035], [2.099, 4.545, 31.152], [0.016, 6.338, 26.897], [0.076, 7.587, 29.066], [1.983, 9.16, 28.99], [2.127, 10.354, 26.817], [0.186, 6.132, 31.099], [0.04, 7.548, 33.171], [2.155, 8.912, 33.119], [2.097, 10.407, 31.132], [4.101, 11.805, 26.873], [4.251, 1.22, 29.086], [6.459, 2.861, 28.967], [6.54, 4.537, 26.79], [4.325, 11.581, 31.165], [4.285, 1.352, 33.128], [6.685, 2.762, 33.224], [6.543, 4.553, 31.126], [4.313, 6.167, 26.739], [4.265, 7.577, 29.13], [6.678, 8.961, 29.221], [6.494, 10.371, 26.846], [4.142, 5.92, 31.369], [4.292, 7.555, 33.234], [6.496, 8.845, 33.14], [6.553, 10.396, 31.206]]}, "run_times": ["r²SCAN+rVV10 relaxation of a strained layer in VASP, 2 runs (4 to 32 atoms): 118 to 6,086 s each on 16 vCPUs (AMD EPYC).", "r²SCAN and HSE06 levels of a strained layer in VASP, 2 runs (4 to 32 atoms): 167 to 1,846 s each on 16 vCPUs (Intel Xeon).", "r²SCAN levels of a strained layer, without and with spin–orbit coupling, in VASP, 2 runs (4 to 32 atoms): 142 to 1,380 s each on 16 vCPUs (AMD EPYC).", "r²SCAN relaxation of the superlattice in VASP (128 atoms): 5,100 s on 60 vCPUs (AMD EPYC)."]}